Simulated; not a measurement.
{"property": "XPS core-level shifts at a defect", "host": "wurtzite ZnO", "formula": "ZnO", "space_group": "P6_3mc", "defect": "Hf on a site of Zn", "symbol": "Hf_Zn(+2)", "charge": 2, "series": ["Core-level shifts of the host's atoms around a guest on a site of Zn in wurtzite ZnO"], "method": "Every value is calculated by DFT, and not measured, in the plane-wave PAW program VASP 6.6.1. The cell has 140 sites, on a lattice from r²SCAN in our DFT code, with one mean-value k-point, a cutoff of 410 eV, a finer grid for the density than usual and the PAW files Hf_sv_GW, O and Zn. The start is the lowest state of this charge in an earlier search of many sites, shapes and spins, in r²SCAN and HSE06. Its relaxation is in the meta-GGA r²SCAN, as a closed shell. That state's bonds, charges and core levels are used to choose at most three atoms, within 5.5 Å of the defect. On that structure, r²SCAN, the screened hybrid HSE06 and the GGA PBEsol give each one's binding energy as the difference of two total energies (ΔSCF), without and with a whole core hole. Its electron leaves the cell, the valence electrons relax, and the atoms and the other core electrons are held. The hole has no spin, and there is no spin–orbit coupling. Such an energy holds a constant of the PAW file, so only its shift is given, from a reference in the same supercell. Our own code aligns each cell with the perfect one by its far atoms' core levels, and takes out the potential of a charged defect's images, as Kumagai and Oba's point charges (Phys. Rev. B 89, 195205) in the crystal's calculated static permittivity. Bader charges are from critic2, with the smooth valence density summed in the whole density's basins, so they can differ from all-electron ones. The warm-ups start from neutral atoms' density, which in a charged cell draws a harmless warning from VASP's mixer (BRMIX).", "definitions": "A positive shift is to a higher binding energy. It's that between two peaks of one sample, with one Fermi level, in the limit of few defects. A defect that moves the Fermi level also moves all the peaks together, which isn't counted. A charged defect's own potential is counted, with no screening by free carriers or by a nearby defect of the other sign. The initial-state part is from the Kohn–Sham core level in the ground state, and the screening part is the rest, which is negative where the electrons screen the hole better than at the reference. The final state is the one that an SCF with a closed shell reached, and there are no satellites, widths or intensities. Few atoms lie beside a dilute defect, so a shift doesn't show that its peak could be seen. A small v is a vacancy.", "lab_check": "This method missed its lab check, whose mark was a mean miss of 25%. On 36 shifts of a host's atom with one or two known bonds changed, r²SCAN's mean miss was 0.63 eV, or 56% of the measured shifts' mean size (59% in HSE06 and 52% in PBEsol). Of the 34 that were measured at 0.3 eV or more, it gave 33 the right sign and 1 almost no shift, but it gave the smaller shift of Si–H in silicon the wrong sign. All are lines of O, C, Si, Ge or As, so no metal's line was checked, and none was measured at a lone defect in a bulk crystal. They are of the same bond at a surface, at an interface or in a film, where its strain, screening and charge differ. Our shift was too large in 13 of the 14 where our defect was charged (mostly O–H), and too small in 15 of the 22 where it was neutral. On 6 shifts between two forms of a guest, mostly in heavily doped or implanted samples, r²SCAN's mean miss was 2.55 eV (89%), with every sign right. Most of that miss is from two shifts in SiO₂ between forms of opposite charge, which it made about 2.5 times too large.", "known_error": "In our tests in r²SCAN, a cell about twice as large moved 35 shifts at 16 charged defects by a mean 0.02 eV (1.5% of their mean size) and at most 0.08, and 12 shifts at 6 neutral ones by a mean 0.04 eV (6%) and at most 0.15, at a deep defect in silicon. A cutoff of 600 eV with harder PAW files for the light elements moved 20 shifts by a mean 0.01 eV (0.7%). Like atoms' core levels in the perfect cells differ by up to 0.04 eV, and mostly by under 0.01, so a shift of under 0.1 eV means little. Searching 47 defects again, with three times the random moves, found a state that was over 0.1 eV lower at 5 of their 154 stable charges (3%), all in oxides.", "notes": ["Hf's own line isn't given, as this defect is the reference for Hf's other forms in this crystal."], "lines": [{"line": "O 1s", "atom": "O5", "which": "the O whose bonds the defect changes most, or one of several such, which is on or near a site of its own, 2.0 Å from the nearest part of the defect", "neighbours_in_r²SCAN": "1 Hf at 1.97 Å and 3 Zn at 2.08 Å", "Bader_charge_in_r²SCAN_e": -1.28, "against": "the line of O in the perfect crystal", "shift_eV": {"r²SCAN": 1.6, "HSE06": 1.7, "PBEsol": 1.48}, "agreement_between_methods": "The three methods agree on the sign. They span 0.22 eV, or 14% of their mean size.", "parts_in_r²SCAN_eV": {"initial_state": 1.59, "screening": 0.01}, "alignment_and_images_included_in_r²SCAN_eV": 0.83, "reference_sites_in_r²SCAN": [{"neighbours": "4 Zn at 1.97 to 1.98 Å", "Bader_charge_e": -1.27}]}, {"line": "Zn 2p", "atom": "Zn8", "which": "of the Zn at and around the defect, the one with the largest initial-state shift, which is on or near a site of its own, 3.3 Å from the nearest part of the defect", "neighbours_in_r²SCAN": "4 O at 1.93 to 2.09 Å", "Bader_charge_in_r²SCAN_e": 1.27, "against": "the line of Zn in the perfect crystal", "shift_eV": {"r²SCAN": 1.04, "HSE06": 1.07, "PBEsol": 0.99}, "agreement_between_methods": "The three methods agree on the sign. They span 0.08 eV, or 8% of their mean size.", "parts_in_r²SCAN_eV": {"initial_state": 1.07, "screening": -0.03}, "alignment_and_images_included_in_r²SCAN_eV": 0.81, "reference_sites_in_r²SCAN": [{"neighbours": "4 O at 1.97 to 1.98 Å", "Bader_charge_e": 1.27}]}], "structure_in_r²SCAN": {"shape": "One Hf lies on a 4-fold site of Zn, with 4 O at 1.97 Å.", "largest_force_eV_per_Å": 0.03, "triplet_above_the_closed_shell_at_this_structure_and_k_point_eV": 2.04, "nearest_and_most_shifted_atoms": {"columns": "atom, x, y and z (Å from the defect's middle), Bader charge (e), and initial-state shift (eV; O 1s and Zn 2p) from its own site in the perfect crystal, or for one of the defect's own atoms from its reference", "rows": ["Hf1 0.000 0.000 0.000 +2.48 –", "O2 -1.639 0.948 -0.538 -1.29 +1.54", "O3 1.639 0.948 -0.538 -1.29 +1.55", "O4 0.000 -1.893 -0.539 -1.29 +1.54", "O5 0.000 0.001 1.974 -1.28 +1.59", "O6 0.000 0.004 -2.984 -1.30 +1.09", "Zn7 -1.684 0.975 -2.622 +1.28 +1.07", "Zn8 0.000 -1.942 -2.625 +1.27 +1.07", "Zn9 1.684 0.975 -2.623 +1.28 +1.07", "Zn10 3.342 -0.021 0.106 +1.28 +1.03", "Zn11 -3.342 -0.023 0.106 +1.28 +1.03", "Zn12 1.650 2.908 0.106 +1.28 +1.03", "Zn13 1.692 -2.886 0.101 +1.28 +1.03", "Zn14 -1.652 2.910 0.108 +1.28 +1.03", "Zn15 -1.695 -2.885 0.101 +1.28 +1.03", "Zn16 -0.001 -1.935 2.742 +1.28 +1.04"]}, "primitive_cell_Å": ["3.2354 0.0000 0.0000", "-1.6177 2.8020 0.0000", "0.0000 0.0000 5.2115"], "supercell_matrix": [[2, 4, -1], [1, -3, -1], [-4, -3, -1]], "nearest_image_Å": 12.4}, "run_times": ["r²SCAN relaxation in VASP, with core levels and a triplet's single point (140 atoms): 659 s on 16 vCPUs (AMD EPYC).", "r²SCAN relaxation of the perfect cell in VASP, with core levels (140 atoms): 606 s on 16 vCPUs (AMD EPYC).", "r²SCAN single point in VASP, and its Bader charges in critic2, 2 runs (140 atoms): 525 to 619 s each on 16 vCPUs (AMD EPYC).", "r²SCAN single points without a core hole and with each, in VASP, from a semilocal warm-up, 3 runs (140 atoms): 648 to 909 s each on 16 vCPUs (AMD EPYC).", "HSE06 single point without a core hole, in VASP, from a semilocal warm-up, 2 runs (140 atoms): 999 to 2,469 s each on 16 vCPUs (AMD EPYC, Intel Xeon).", "HSE06 single point with a core hole, in VASP, from a semilocal warm-up, 4 runs (140 atoms): 1,057 to 1,996 s each on 16 vCPUs (AMD EPYC, Intel Xeon).", "PBEsol single points without a core hole and with each, in VASP, from a semilocal warm-up, 3 runs (140 atoms): 512 to 560 s each on 16 vCPUs (AMD EPYC, Intel Xeon).", "PBEsol single point without a core hole, in VASP, from a semilocal warm-up (140 atoms): 241 s on 16 vCPUs (AMD EPYC)."]}